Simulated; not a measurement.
{"formula": "Ag2InF6", "space_group": "P2_1/c", "property": "orbital make-up of the electronic states", "method": {"name": "r²SCAN, with Löwdin's projections of the states", "program": "our DFT code", "known_error": "In our tests on 61 crystals, our DFT code and VASP agreed within 0.05 eV on a centre and 1 point on a share nine times in ten, but another choice of orbitals often changes a share by 10 to 60% of itself, and typically moves a centre by 0.1 eV, or by 0.3 for an early metal's d and 0.7 for a metal's p."}, "notes": ["Our DFT code projects the states on free atoms' orbitals, made orthogonal by Löwdin's method, and our own script averages over energy, so counts and shares are approximate.", "A shell's centre is the mean energy of the middle 80% of its filled states, over all its element's atoms, and its marks are the means around their 10% and 90% points. Its count includes its share of the bonds, so a formally empty shell has one too.", "What a shell has below the lowest energy that is counted, as in the 2s bands of N, O and F, is left out, so its count can be short.", "Energies are from the Fermi level, and states are counted down to −12 eV, or −17 for In 5s. A shell may have gaps between its marks, so its centre is a mean and needn't be a level. Weight in a distant band can pull a mark far out, and the centre too.", "Densities of states are of both spins, and are converged to about 5%, except beside narrow peaks and in dips. Those at the Fermi level are averaged over about 0.1 eV, so beside a steep edge they take in its tail.", "The rest of the states lies in shells that aren't named, such as most elements' outer s, or in no orbital, as between the atoms. Most metals' empty p shells aren't projected on, so their neighbours' counts and shares take in part of that weight.", "These states are calculated without spin–orbit coupling, which would split In 5p.", "The remaining notes are on the crystal's structure and ground state.", "Without a U, r²SCAN can turn an insulating oxide or halide with moments into a metal.", "r²SCAN can give a metal moments that are too large, or that the real one lacks, and can choose the wrong order."], "caution": "The crystal's structure or ground state is in some doubt; see the notes after the results.", "values": {"filled_shells": {"Ag 4d": {"electrons_per_atom": 9.6, "centre_eV": -1.84, "lower_mark_eV": -4.3, "upper_mark_eV": -0.7}, "In 5s": {"electrons_per_atom": 0.4, "centre_eV": -6.27, "lower_mark_eV": -6.3, "upper_mark_eV": -4.8}, "In 5p": {"electrons_per_atom": 0.5, "centre_eV": -4.71, "lower_mark_eV": -5.4, "upper_mark_eV": -2.3}, "F 2p": {"electrons_per_atom": 5.6, "centre_eV": -3.82, "lower_mark_eV": -5.4, "upper_mark_eV": -2.0}}, "states_at_the_fermi_level_per_eV_per_atom": 0.21, "mean_states_per_eV_per_atom_in_ranges_from_the_fermi_level": {"−1.5 to 0 eV": 0.67, "−0.3 to 0 eV": 0.24, "0 to 0.3 eV": 0.28, "0 to 1.5 eV": 0.074}, "shares_at_the_fermi_level_percent": {"Ag 4d": 69, "F 2p": 28, "In 5p": 1, "the rest": 2}, "states_at_the_fermi_level_per_eV_per_atom_of_its_element": {"Ag 4d": 0.64, "In 5s": 0.001, "In 5p": 0.011, "F 2p": 0.089}}, "structure": {"cell": {"a": 5.787, "b": 5.429, "c": 10.761, "beta": 121.48}, "sites": [["Ag", "4e", 0.3223, 0.0689, 0.8053], ["In", "2a", 0, 0, 0], ["F", "4e", 0.0133, 0.1454, 0.1866], ["F", "4e", 0.2806, 0.7638, 0.6327], ["F", "4e", 0.3425, 0.1918, 0.0429]], "relaxed_in": "r²SCAN", "starting_structure": "a calculated one from the Alexandria database"}, "ground_state": {"method": "r²SCAN", "program": "our DFT code", "energy_above_hull_meV_per_atom": 59, "magnetic_order": "ferromagnetic", "kind_of_order_is_decided_in_this_method": false}, "notes_on_the_results": {"notes": ["Within 1.5 eV of the Fermi level the density of states, per eV and atom and averaged over about 0.1 eV, is highest (1.73) at the lower end of that range. Within 1.5 eV of the Fermi level it is lowest (0.000) at +1.40 eV.", "The remaining notes are on the crystal's structure and ground state.", "Another structure of this formula, one from Alexandria in space group P4_2/mnm, lies 32 meV per atom below the crystal.", "The magnetic order is undecided, since the lowest states are too close to rank with confidence."]}, "run_times": {"this_property": ["Our DFT code, r²SCAN single point with density of states (18 atoms, 168 k-points, 1,008-point k-mesh for the density of states, spin-polarised): 2.0 min on 16 vCPUs (AMD EPYC)."]}}